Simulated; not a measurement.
{"molecule": "GaMe3(OMe2)", "what": "The cross section and rate for the ionisation of (dimethyl ether)trimethylgallium by electrons, with its polarisability, in the gas", "formula": "C5H15GaO", "ligands": {"Me": "methyl", "OMe2": "dimethyl ether"}, "about": "Each species is calculated as one molecule in vacuum, in its lowest form found. Molecules are chosen to fill series, and some have never been made.", "series": ["The ions of MMe3(OMe2), in the gas", "The ions of Ga(OMe2)X3, in the gas", "The ions of GaMe3L (L neutral), in the gas"], "method": {"structure": "The lowest form found of the neutral, a singlet, from starts that the learned potential OrbMol-v2 proposed. It was relaxed in ωB97X-D3(BJ), in PySCF.", "cross_section": "The binary-encounter-Bethe (BEB) model of Kim and Rudd (Phys. Rev. A 50, 3954), a formula with no fitted constant, on the binding and kinetic energies of Hartree–Fock orbitals from PySCF 2.15.1. Those are in def2-TZVP. The level with the largest share (99%) of the orbital that ωB97X-D3(BJ)'s ion lacks is moved to ωB97M-V's vertical ionisation energy, as is any that lies above that, and the others keep Hartree–Fock's energies, which are often too deep. The rates depend strongly on those levels, so they're rougher than the peak. It's the total over all the ions that a collision gives, but leaves out excitation followed by autoionisation. Orbitals of like energies are listed together. Atoms beyond Ne have that basis uncontracted, and SBKJC core potentials, after Huo and Kim (Chem. Phys. Lett. 319, 576). Ionisation from those cores is left out.", "on_G₀W₀'s_levels": "The same sum, on ωB97X-D3(BJ)'s orbitals in that basis, with their binding energies from PySCF's G₀W₀ (density-fitted, by analytic continuation), and with no level moved. Each estimates a band of the photoelectron spectrum, without spin–orbit coupling, though beyond about 20 eV a real band often breaks up into satellites. Levels that DFT puts deeper than 40 eV only keep DFT's energies, and are marked so. A level's make-up is Löwdin's, in the free atoms' orbitals.", "dipole_and_polarisability": "ωB97M-V without its VV10 term, in PySCF, with all electrons in x2c-TZVPPall and diffuse functions. The polarisability is the electronic part alone, from the dipole in small static fields."}, "checks_against_measurements": ["On 13 measured peak cross sections of main-group molecules (etchants, CO2 and halides of Si, Ga, Ge and Sn), BEB on Hartree–Fock's levels is off by a mean of 1.54 Å² (20.6%), and it misses the limits that were set beforehand (20% in values, 50% in their differences, and 85% of those with the right sign). Its mean signed error is -9.8%, and its largest is 3.71 Å². Its differences between related molecules are 38% off, and 10 of the 11 that are clearly not zero have the right sign. On those 13, BEB on G₀W₀'s levels is off by 22.7%, and misses the limits too. On 7 more (alcohols, oxides of nitrogen and C2H2), which are too few to judge, the two are off by 12.5% and 20.6%, or 16.1% and 19.5% with a rough value for SiMe4.", "The rates, and the cross sections away from the peak, aren't checked.", "On 240 measured photoelectron bands up to 20 eV, of 50 small closed-shell molecules with no metal (matched in order), G₀W₀ is off by a mean of 0.24 eV (1.6%) and at most 1.0 eV, which passes the limit of 3% that was set beforehand. On 58 measured first bands of closed shells, many with heavy atoms, G₀W₀ is off by a mean of 0.15 eV (1.3%) and at most 0.5 eV, which passes the limit of 3% that was set beforehand. Radicals' aren't checked.", "On 16 measured polarisabilities (of hydrides, halides, three metallocenes and OsO4), ωB97M-V is off by a mean of 0.31 Å³ (3.6%), which passes the limit of 6% that was set beforehand, as do its trends. It had no case like this one, so this counts as unchecked."], "vertical_ionisation_energy_eV": {"ωB97M-V": 8.9, "PBE0-D3(BJ)": 8.64, "r²SCAN-D4": 8.47, "B2GP-PLYP-D3(BJ)": 8.83, "CCSD(T)": 8.97}, "Hartree–Fock_orbitals_[binding_eV,kinetic_eV,electrons]": [[9.8, 35.1, 4, "moved to the ionisation energy"], [12.6, 47.4, 2], [13.4, 41.4, 2], [13.8, 26.5, 6], [14.2, 25.4, 6], [15.1, 33.8, 4], [15.8, 27.8, 2], [18.4, 43.8, 2], [18.8, 37.4, 2], [19.2, 38.2, 2], [24.0, 38.2, 4], [24.6, 38.4, 4], [27.2, 41.1, 2], [30.3, 347.1, 10], [38.7, 68.5, 2], [121.4, 166.7, 6], [177.4, 88.6, 2], [305.4, 436.0, 10], [560.9, 794.4, 2]], "BEB_cross_section_Å²": {"10 eV": 0.365, "12 eV": 1.04, "15 eV": 2.53, "20 eV": 6.71, "30 eV": 12.9, "50 eV": 18.2, "70 eV": 19.5, "100 eV": 19.1, "200 eV": 15.4, "500 eV": 9.22, "1000 eV": 5.69}, "its_peak": {"eV": 76, "Å²": 19.5}, "BEB_rate_coefficient_for_Maxwellian_electrons_m³_per_s": {"kT = 2 eV": {"value": 5.5e-16, "with_the_methods'_highest_and_lowest_ionisation_energies": [5.3e-16, 7.1e-16]}, "kT = 3 eV": {"value": 4e-15, "with_the_methods'_highest_and_lowest_ionisation_energies": [3.9e-15, 4.7e-15]}, "kT = 5 eV": {"value": 2.5e-14, "with_the_methods'_highest_and_lowest_ionisation_energies": [2.5e-14, 2.7e-14]}, "kT = 10 eV": {"value": 1.3e-13, "with_the_methods'_highest_and_lowest_ionisation_energies": [1.3e-13, 1.4e-13]}}, "on_G₀W₀'s_levels": {"G₀W₀_levels_[binding_eV,kinetic_eV,electrons,make-up]": [[9.1, 37.9, 4, "72% C 2p"], [11.3, 55.0, 2, "58% O 2p, 20% H 1s"], [12.4, 45.9, 2, "39% C 2p, 29% O 2p"], [13.0, 27.5, 6, "58% C 2p, 40% H 1s"], [13.4, 26.4, 6, "58% C 2p, 36% H 1s"], [13.9, 31.9, 2, "47% C 2p, 20% H 1s"], [14.5, 32.7, 2, "55% C 2p, 36% H 1s"], [15.0, 28.4, 2, "60% C 2p, 37% H 1s"], [17.2, 45.1, 2, "40% C 2p, 36% O 2p"], [17.3, 36.3, 4, "44% C 2p, 30% O 2p"], [21.1, 52.0, 4, "47% C 2s, 38% H 1s"], [21.7, 50.7, 2, "43% C 2s, 37% H 1s"], [22.0, 39.5, 2, "38% C 2s, 34% H 1s"], [24.4, 79.7, 2, "40% C 2s, 24% H 1s"], [24.4, 332.7, 10, "94% Ga 3d"], [33.0, 68.5, 2, "60% O 2s"], [103.6, 165.6, 6, "100% Ga 3p", "DFT's"], [154.5, 87.9, 2, "99% Ga 3s", "DFT's"], [279.5, 435.5, 10, "99% C 1s", "DFT's"], [524.5, 793.8, 2, "100% O 1s", "DFT's"]], "BEB_cross_section_Å²": {"10 eV": 0.252, "12 eV": 0.904, "15 eV": 2.98, "20 eV": 7.65, "30 eV": 14.5, "50 eV": 20.0, "70 eV": 21.2, "100 eV": 20.7, "200 eV": 16.7, "500 eV": 10.1, "1000 eV": 6.21}, "its_peak": {"eV": 75, "Å²": 21.3}, "BEB_rate_coefficient_for_Maxwellian_electrons_m³_per_s": {"kT = 2 eV": 5.4e-16, "kT = 3 eV": 4.3e-15, "kT = 5 eV": 2.8e-14, "kT = 10 eV": 1.5e-13}, "agreement": "Its first level, at 9.11 eV, is 2% above ωB97M-V's vertical ionisation energy without its spin–orbit shift. Its peak is 9% above that on Hartree–Fock's levels, and its rate at kT = 3 eV is 6% above theirs."}, "in_ωB97M-V": {"dipole_moment_D": 3.54, "mean_polarisability_Å³": 15.0}, "atoms_in_ωB97X-D3(BJ)_Å": "Ga 0.000 0.000 0.000; C 0.314 -1.327 -1.443; H -0.381 -1.222 -2.293; H 1.334 -1.205 -1.845; H 0.244 -2.361 -1.065; C -0.879 1.723 -0.464; H -0.148 2.393 -0.947; H -1.262 2.257 0.421; H -1.711 1.597 -1.177; C 1.183 -0.065 1.593; H 0.947 0.705 2.345; H 2.230 0.097 1.285; H 1.147 -1.052 2.085; C -2.209 -0.353 2.109; O -1.757 -0.962 0.903; C -2.817 -1.229 -0.012; H -1.330 -0.200 2.746; H -2.928 -1.016 2.617; H -2.685 0.620 1.898; H -2.373 -1.705 -0.894; H -3.318 -0.292 -0.309; H -3.549 -1.911 0.452", "run_times": ["ωB97X-D3(BJ) relaxations of a neutral species, with its vibrations, and its single points in four functionals and with spin–orbit coupling, and its ions at that structure, its Hartree–Fock orbitals and its dipole in small fields, in PySCF (22 atoms): 689 s on 8 vCPUs (AMD EPYC).", "ωB97X-D3(BJ) single points of a neutral and its cation, with the neutral's Hartree–Fock orbitals and G0W0 levels, in PySCF (22 atoms): 136 s on 8 vCPUs (Intel Xeon)."]}